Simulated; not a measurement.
{"formula": "Al7Te10", "space_group": "R32", "property": "Bader charges", "method": {"name": "r²SCAN+rVV10, with Bader's analysis of the density", "program": "our DFT code", "known_error": "In our tests on over 100 crystals, our DFT code's and VASP's mean charges of an element differed by 0.01 e in the median, and by about 0.3 e at most, in perchlorates, where our DFT code's match a calculation with all the electrons."}, "notes": ["Sites are numbered by element in the order of the structure's list, and are given only where an element's atoms differ by 0.05 e or more.", "A Bader charge is not an oxidation state: in a salt it's usually smaller, and in an alloy it also counts how the atoms share the space.", "Our own script averages the atoms' charges, and gives any maximum of the density on a bond between two like atoms of a non-metal or metalloid to those atoms.", "The values leave out spin–orbit coupling.", "The remaining notes are on the crystal's structure and ground state.", "The gap in r²SCAN+rVV10 is typically 20 to 30% too narrow, by our tests."], "values": {"mean_charges_e": {"Al": 1.93, "Te": -1.32}, "charges_of_unlike_sites_e": {"Al1": 1.66, "Al2": 1.98, "Al3": 1.97, "Te1": -1.32, "Te2": -1.26, "Te3": -1.26, "Te4": -1.35, "Te5": -1.34}, "mean_basin_volumes_Å3": {"Al": 8.9, "Te": 47.9}, "electrons_outside_the_atoms_per_formula_unit": 0.32}, "structure": {"cell": {"a": 14.497, "c": 18.019}, "sites": [["Al", "6c", 0, 0, 0.0717], ["Al", "18f", 0.0048, 0.5905, 0.7487], ["Al", "18f", 0.0783, 0.8847, 0.2698], ["Te", "6c", 0, 0, 0.3294], ["Te", "9d", 0.4152, 0, 0], ["Te", "9e", 0.8255, 0, 0.5], ["Te", "18f", 0.0319, 0.5647, 0.3938], ["Te", "18f", 0.0574, 0.1919, 0.1289]], "relaxed_in": "r²SCAN+rVV10", "starting_structure": "a calculated one from the Materials Project"}, "ground_state": {"method": "r²SCAN+rVV10", "program": "our DFT code", "energy_above_hull_meV_per_atom": 0, "magnetic_order": "none"}, "notes_on_the_results": {"notes": ["The density has maxima away from the nuclei, whose 0.32 electrons per formula unit belong to no atom."]}, "run_times": {"this_property": ["Our DFT code, r²SCAN+rVV10 single point with Bader charges (34 atoms, 50 k-points): 52 s on 16 vCPUs (AMD EPYC)."]}}